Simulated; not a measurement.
{"material": "amorphous Si₃N₄", "defect": "Bi in place of Si", "method": "These results are calculated by density functional theory, in the hybrid HSE06 unless a key names another functional. The film is modelled by 6 periodic cells, with no surface, which were chosen from 32 for a low energy, a wide gap and few dangling bonds. First learned NEP potentials quenched them from the melt at about 20 K/ps and a chosen density, with springs against gas molecules, and the learned PET-MAD-S 1.6 annealed those. r²SCAN then aged each by keeping whichever of over 100 local disturbances lowered it, and r²SCAN+rVV10 relaxed it to zero stress. Plain r²SCAN then relaxed its atoms once more. Each site is a random Si atom of a cell. The film only relaxes about the defect, and isn't melted or annealed with it, so an impurity that was there during growth may be bonded otherwise. Our plane-wave PAW DFT code relaxed each charge at fixed volume and spin, first in r²SCAN (500 eV) from distorted starts and from the neighbouring charges' structures, and then in HSE06 (450 eV) from the best of those, at Γ. Spin–orbit coupling and zero-point motion are left out. Charged cells have Kumagai and Oba's correction, and vertical levels that of Gake et al., both in our own code, with the film's dielectric constants from perturbation theory in r²SCAN, at Γ in one to three of its cells.", "known_error": "In our tests, mostly on vacancies, H and main-group guests in oxides and nitrides, a site's thermodynamic level in HSE06 moved by 0.05 eV in VASP at the same structures (root mean square), by 0.2 in a cell four times as large, and by 0.2 with 60% more starts, which moved a mean of six sites by 0.1. Most hardly moved, and a few by 1 eV or more. Those starts moved HSE06's vertical levels by 0.4 eV, and formation energies in both HSE06 and r²SCAN by 0.2, apart from two sites in Si₃N₄. Where we compared them, HSE06's gaps of such cells lay from about 1.5 eV under measured ones (SiO₂ and AlN) to about 1 over (Nb₂O₅), so whether a level near an edge is in a real film's gap isn't settled.", "check_against_measurements": "We found no measured level of an identified defect in an amorphous nitride. In HSE06, eleven vertical levels in amorphous oxides were 0.9 eV from measured absorption, photoemission and detrapping energies (root mean square), which misses our bar of 0.6, though an absorption also has the attraction that these leave out. The error in a change was 1.2 eV, against 2.1 for predicting none. HSE06's thermodynamic levels in two silicate glasses failed against redox potentials in melts: under 80% of pairs were in order, and changes were worse than predicting none. A melt compensates each charge and these cells don't, and the errors follow the defect's charge, by about 1 eV for each unit.", "definitions": "A level is the Fermi level at which two relaxed charges are equal in energy, whatever barrier lies between them. A vertical level keeps the atoms of its first charge, and has no attraction between electron and hole. Each method's edges are its own highest filled and lowest empty levels of the same cell with nothing added. They can be tail states, and they and the film's own traps can lie on the miscoordinated atoms that a fast quench leaves. U is the level at which a charge gains an electron less that at which it loses one. It is given only at sites where every carrier is on or beside the defect, and the spin on the Bi changes in both steps with no bond between anions made or broken, so its mean needn't be the difference of the mean levels. A carrier counts as spread if under about half of it lies in a sphere of 15 atoms' volume. So small a cell can't hold a shallow, hydrogen-like state. A state with no unpaired electron is spin-restricted. Each method has its own state of each charge, which is the lowest that it found, except that one with a spread carrier has to be 0.7 eV lower to count, and one with a carrier trapped elsewhere 0.5 eV. Charges that weren't tried can be lower, as the film itself can trap further carriers. A bond is any contact within 0.45 Å of the covalent radii's sum that no third atom bridges at over 80°. Formation energies have the Fermi level at the method's own valence edge, and exchange atoms with rhombohedral Bi and Si. They leave out what the glass itself gained, where undoing the defect shows a gain. If the Bi held all the change, its formal valence would be the charge plus 4. An atom's spin or share is that in its Voronoi cell.", "charges_tried": ["+1", "0", "−1", "−2"], "site": "6 of 6", "place_angstrom": [3.46, 5.54, 9.41], "bonds_of_the_Si_that_was_there_in_r2scan": "N at 1.77, N at 1.78, N at 1.87, N at 1.89 Å", "the_host_cells_atoms_by_number_of_bonds_in_r2scan": {"N": {"2": 1, "3": 60, "4": 3}, "Si": {"4": 46, "5": 2}}, "structure_before_relaxing_made_from_the_r2scan_host": {"lattice_angstrom": [[10.866, -0.088, 0.295], [-0.088, 10.494, 0.04], [0.295, 0.04, 10.724]], "positions_angstrom": {"N1": [0.56, 8.47, 8.02], "N2": [6.77, 1.31, 4.65], "N3": [5.46, 4.02, 6.15], "N4": [11.08, 0.32, 6.67], "N5": [6.6, 5.44, 7.87], "N6": [0.58, 2.93, 6.94], "N7": [1.44, 10.17, 0.39], "N8": [7.88, 6.0, 10.3], "N9": [8.5, 2.17, 2.71], "N10": [9.16, 0.1, 4.57], "N11": [7.4, 5.54, 5.11], "N12": [8.8, 4.0, 6.97], "N13": [10.14, 1.67, 0.5], "N14": [2.56, 9.46, 6.2], "N15": [0.53, 8.18, 5.36], "N16": [10.78, 8.97, 2.85], "N17": [2.85, 3.93, 5.92], "N18": [7.27, 5.29, 2.46], "N19": [3.77, 9.6, 8.88], "N20": [6.74, 8.08, 8.52], "N21": [9.9, 2.83, 4.82], "N22": [2.49, 5.02, 10.79], "N23": [3.82, 8.86, 0.98], "N24": [2.73, 0.16, 2.77], "N25": [8.17, 10.1, 2.03], "N26": [4.64, 6.51, 2.17], "N27": [5.17, 9.72, 3.69], "N28": [9.37, 2.07, 8.68], "N29": [5.74, 4.02, 1.01], "N30": [5.74, 1.39, 2.04], "N31": [5.2, 10.49, 7.02], "N32": [3.22, 2.82, 1.86], "N33": [2.08, 2.42, 10.16], "N34": [2.97, 1.57, 7.5], "N35": [4.16, 4.04, 8.75], "N36": [0.48, 3.46, 2.01], "N37": [10.99, 0.88, 2.86], "N38": [0.36, 0.39, 8.91], "N39": [8.87, 3.8, 0.54], "N40": [10.94, 6.4, 10.22], "N41": [3.0, 8.14, 3.52], "N42": [2.31, 6.0, 8.01], "N43": [2.71, 6.46, 5.18], "N44": [4.73, 4.79, 3.91], "N45": [5.19, 7.09, 4.96], "N46": [8.89, 6.88, 6.83], "N47": [2.33, 7.55, 10.11], "N48": [9.02, 7.32, 1.6], "N49": [9.65, 6.61, 4.09], "N50": [7.03, 9.1, 5.88], "N51": [7.68, 1.71, 10.8], "N52": [6.64, 2.66, 8.36], "N53": [9.05, 9.47, 7.54], "N54": [0.88, 6.53, 1.98], "N55": [0.31, 5.39, 5.89], "N56": [9.08, 8.6, 9.98], "N57": [6.46, 8.27, 0.68], "N58": [6.57, 10.36, 9.38], "N59": [4.82, 1.87, 10.21], "N60": [4.96, 6.52, 9.99], "N61": [7.26, 7.85, 3.43], "N62": [4.25, 1.96, 4.33], "N63": [1.7, 2.18, 4.42], "N64": [8.2, 1.24, 6.52], "Si65": [0.89, 9.34, 6.56], "Si66": [2.95, 9.13, 10.43], "Si67": [10.32, 6.74, 5.67], "Si68": [1.88, 3.47, 0.88], "Si69": [6.73, 0.32, 6.06], "Si70": [2.07, 5.41, 6.33], "Si71": [3.76, 9.37, 2.68], "Si72": [5.75, 5.49, 5.22], "Si73": [10.85, 1.45, 8.01], "Si74": [4.27, 3.53, 5.05], "Si75": [6.41, 1.53, 9.67], "Si76": [9.79, 2.87, 1.7], "Si77": [5.62, 3.99, 7.84], "Si78": [1.17, 6.35, 0.41], "Si79": [3.48, 2.45, 9.13], "Si80": [1.11, 10.22, 2.11], "Si81": [9.62, 10.22, 3.07], "Si82": [9.39, 6.96, 10.65], "Si83": [1.24, 7.14, 8.8], "Si84": [5.44, 9.52, 8.44], "Si85": [6.53, 6.42, 9.26], "Si86": [8.01, 6.3, 3.68], "Si87": [8.48, 1.75, 4.43], "Si88": [5.54, 5.07, 2.37], "Si89": [2.92, 1.78, 3.28], "Si90": [7.44, 4.7, 0.83], "Si91": [7.69, 8.43, 1.91], "Si92": [6.12, 8.46, 4.52], "Si93": [4.84, 7.47, 0.77], "Si94": [11.19, 2.34, 3.77], "Si95": [7.95, 5.44, 6.74], "Si96": [9.18, 2.37, 10.31], "Si97": [10.43, 7.3, 2.68], "Si98": [4.79, 2.54, 1.08], "Si99": [10.35, 3.78, 6.24], "Si100": [3.87, 6.66, 3.83], "Si101": [8.17, 2.56, 7.61], "Si102": [7.41, 8.99, 9.97], "Si103": [7.93, 8.29, 7.11], "Si104": [7.45, 1.14, 1.7], "Si105": [10.16, 9.35, 8.9], "Si106": [2.25, 8.09, 5.03], "Si107": [3.48, 10.44, 7.3], "Si108": [5.49, 0.96, 3.66], "Si109": [2.04, 2.47, 6.17], "Si110": [0.99, 1.05, 10.33], "Si111": [9.46, 0.06, 6.2], "Bi112": [3.46, 5.54, 9.41]}}, "gap_in_hse06_ev": 3.91, "gap_in_r2scan_ev": 3.02, "levels": [{"charges": "+1/0", "above_valence_edge_in_hse06_ev": 0.63, "below_conduction_edge_in_hse06_ev": 3.29, "above_valence_edge_in_r2scan_ev": -0.03}, {"charges": "0/−1", "above_valence_edge_in_hse06_ev": 1.14, "below_conduction_edge_in_hse06_ev": 2.77, "above_valence_edge_in_r2scan_ev": 0.57}, {"charges": "−1/−2", "above_valence_edge_in_hse06_ev": 2.95, "below_conduction_edge_in_hse06_ev": 0.96, "above_valence_edge_in_r2scan_ev": 2.22, "notes_on_hse06": ["Here a carrier lies mainly on the film's atoms beyond the defect's first neighbours at charge −2, in a trap that the film has anyway or that the defect made."]}], "vertical_levels": [{"from_charge": "+1", "to_charge": "0", "above_valence_edge_in_hse06_ev": 1.52, "below_conduction_edge_in_hse06_ev": 2.39}, {"from_charge": "0", "to_charge": "+1", "above_valence_edge_in_hse06_ev": -0.18, "below_conduction_edge_in_hse06_ev": 4.09, "notes_on_hse06": ["Here it lies within the valence band."]}, {"from_charge": "0", "to_charge": "−1", "above_valence_edge_in_hse06_ev": 1.91, "below_conduction_edge_in_hse06_ev": 2.01}, {"from_charge": "−1", "to_charge": "0", "above_valence_edge_in_hse06_ev": 0.43, "below_conduction_edge_in_hse06_ev": 3.48}], "u_by_charge_in_hse06_ev": {"0": 0.52}, "states_in_hse06": [{"charge": "+1", "unpaired_electrons": 0, "lowest_of_the_charges_tried_at_fermi_levels": "below 0.63 eV", "formation_energy_in_r2scan_ev": 5.03, "correction_included_in_hse06_ev": 0.46, "bonds_of_the_added_Bi": "N at 2.06, N at 2.07, N at 2.10, N at 2.14, N at 2.33 Å", "other_minima": [{"uncorrected_energy_over_this_in_hse06_ev": 0.37, "unpaired_electrons": 2, "carriers": "some trapped elsewhere in the film"}], "unpaired_electrons_tried_in_either_method": [0, 2], "starts": {"HSE06": 2, "r²SCAN": 14}, "largest_force_ev_per_angstrom": 0.01, "relaxed_positions_of_atoms_that_moved_over_0.15_angstrom": {"N22": [2.35, 4.98, 10.95], "N35": [4.21, 3.84, 8.63], "N42": [2.06, 6.05, 7.82], "N60": [5.18, 6.65, 10.08], "Si70": [1.98, 5.39, 6.18]}}, {"charge": "0", "unpaired_electrons": 1, "carriers": "on or beside the defect", "lowest_of_the_charges_tried_at_fermi_levels": "above 0.63 eV and below 1.14 eV", "formation_energy_in_r2scan_ev": 5.0, "bonds_of_the_added_Bi": "N at 2.14, N at 2.14, N at 2.21, N at 2.23, N at 2.41 Å", "atoms_with_most_spin": [{"atom": "N42", "spin": 0.25, "from_the_added_atom_angstrom": 2.2, "bonds": "Si at 1.70, Si at 1.72, Bi at 2.23 Å"}, {"atom": "N60", "spin": 0.22, "from_the_added_atom_angstrom": 2.2, "bonds": "Si at 1.68, Si at 1.71, Bi at 2.21 Å"}, {"atom": "Bi112", "spin": 0.21}, {"atom": "N35", "spin": 0.12, "from_the_added_atom_angstrom": 2.1, "bonds": "Si at 1.68, Si at 1.70, Bi at 2.14 Å"}], "unpaired_electrons_tried_in_either_method": [1], "starts": {"HSE06": 1, "r²SCAN": 13}, "largest_force_ev_per_angstrom": 0.007, "relaxed_positions_of_atoms_that_moved_over_0.15_angstrom": {"N22": [2.37, 4.98, 10.88], "N35": [4.21, 3.74, 8.58], "N42": [1.88, 6.04, 7.75], "N55": [0.23, 5.32, 5.69], "N60": [5.26, 6.67, 10.16], "Si70": [1.93, 5.38, 6.15], "Si79": [3.49, 2.3, 9.12], "Si83": [1.09, 7.15, 8.76], "Si93": [4.96, 7.58, 0.86], "Bi112": [3.53, 5.67, 9.21]}}, {"charge": "−1", "unpaired_electrons": 0, "carriers": "on or beside the defect", "lowest_of_the_charges_tried_at_fermi_levels": "above 1.14 eV and below 2.95 eV", "formation_energy_in_r2scan_ev": 5.57, "correction_included_in_hse06_ev": -0.03, "bonds_of_the_added_Bi": "N at 2.21, N at 2.24, N at 2.30, N at 2.30, N at 2.44 Å", "unpaired_electrons_tried_in_either_method": [0, 2], "starts": {"HSE06": 1, "r²SCAN": 20}, "largest_force_ev_per_angstrom": 0.015, "relaxed_positions_of_atoms_that_moved_over_0.15_angstrom": {"N34": [2.87, 1.45, 7.47], "N35": [4.21, 3.68, 8.55], "N42": [1.72, 6.02, 7.69], "N55": [0.2, 5.29, 5.59], "N57": [6.52, 8.44, 0.75], "N60": [5.3, 6.66, 10.23], "Si70": [1.88, 5.38, 6.14], "Si79": [3.5, 2.29, 9.12], "Si83": [1.04, 7.12, 8.73], "Si93": [4.97, 7.58, 0.87], "Bi112": [3.56, 5.74, 9.05]}}, {"charge": "−2", "unpaired_electrons": 1, "carriers": "some trapped elsewhere in the film", "lowest_of_the_charges_tried_at_fermi_levels": "above 2.95 eV", "formation_energy_in_r2scan_ev": 7.79, "correction_included_in_hse06_ev": 0.28, "bonds_of_the_added_Bi": "N at 2.22, N at 2.26, N at 2.28, N at 2.34, N at 2.44 Å", "atoms_with_most_spin": [{"atom": "Si84", "spin": 0.57, "from_the_added_atom_angstrom": 4.1, "bonds": "N at 1.73, N at 1.78, N at 1.80 Å"}, {"atom": "N20", "spin": 0.12, "from_the_added_atom_angstrom": 4.1, "bonds": "Si at 1.71, Si at 1.72, Si at 1.75 Å"}, {"atom": "N19", "spin": 0.11, "from_the_added_atom_angstrom": 4.1, "bonds": "Si at 1.78, Si at 1.78, Si at 1.79 Å"}], "unpaired_electrons_tried_in_either_method": [1], "starts": {"HSE06": 2, "r²SCAN": 19}, "largest_force_ev_per_angstrom": 0.017, "relaxed_positions_of_atoms_that_moved_over_0.15_angstrom": {"N8": [8.05, 5.97, 10.39], "N19": [3.59, 9.85, 8.91], "N20": [7.13, 7.88, 8.6], "N31": [5.09, 10.61, 7.0], "N34": [2.78, 1.54, 7.43], "N35": [4.22, 3.68, 8.56], "N42": [1.74, 6.04, 7.68], "N51": [7.71, 1.55, 10.77], "N55": [0.22, 5.29, 5.57], "N56": [9.14, 8.72, 10.1], "N57": [6.54, 8.43, 0.74], "N58": [6.5, 10.25, 9.27], "N60": [5.37, 6.62, 10.23], "Si70": [1.89, 5.41, 6.13], "Si77": [5.69, 3.85, 7.81], "Si79": [3.5, 2.28, 9.13], "Si83": [1.07, 7.14, 8.73], "Si84": [5.24, 9.46, 8.38], "Si85": [6.76, 6.38, 9.33], "Si93": [4.99, 7.58, 0.84], "Bi112": [3.62, 5.76, 9.04]}}]}